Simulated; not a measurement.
{"formula": "SmZn3P3", "space_group": "P6_3/mmc", "property": "phonon spectrum", "method": {"name": "harmonic phonons by finite displacements in r²SCAN", "program": "Our DFT code for the forces and phonopy 4.13 for the interpolation, with our own scripts for the force constants and sums", "known_error": "In our tests of r²SCAN, 11 of 136 crystals with a measured structure had an imaginary mode, and in 7 crystals whose lowest mode was at 20i to 73i cm⁻¹, VASP's lay within 9 cm⁻¹ of it."}, "notes": ["The force constants are from frozen waves at 4 distinct wavevectors, on a superlattice that is at least 8 Å across. The softest waves were calculated again with more k-points.", "The zone's boundary is listed only where a wave doubles the cell.", "The dispersion's lines are in the reciprocal axes of the conventional cell, and run from Γ up to the wave that doubles the primitive cell. A point with * is interpolated, which is least sure for the lowest branches, and can make a real mode imaginary. On a superlattice under 10 Å across, a low mode with * can be off by half or more, as one was in our test of HfVGe. Without the LO–TO splitting, its longitudinal modes may be too low at ζ = 0, and any interpolated point is less sure.", "A negative frequency is an imaginary one.", "Our tests of these vibrations against measurement had no crystal with a partly filled 4f shell in the core.", "The remaining notes are on the crystal's structure and ground state.", "Sm is calculated as trivalent, with its 4f electrons held in the core, so their moment and levels are left out. Its PAW file is pslibrary's, regenerated with an added f projector that was set by agreement with VASP.", "Sm's empty 4f level may really lie below the conduction band, and narrow the gap."], "caution": "Some of these results are doubtful; see the notes after them.", "structure": {"cell": {"a": 4.001, "c": 19.919}, "sites": [["Sm", "2a", 0, 0, 0], ["Zn", "2c", "1/3", "2/3", 0.25], ["Zn", "4f", "1/3", "2/3", 0.6296], ["P", "2d", "1/3", "2/3", 0.75], ["P", "4f", "1/3", "2/3", 0.087]], "relaxed_in": "r²SCAN", "starting_structure": "a calculated one from the Materials Project"}, "values": {"has_imaginary_modes": true, "most_imaginary_frequency_cm-1": -19, "most_imaginary_at": "Γ", "highest_frequency_cm-1": 373, "optical_frequencies_at_gamma_cm-1": [-19, -19, -17, -17, 33, 33, 46, 54, 78, 78, 82, 88, 88, 99, 99, 102, 102, 103, 146, 172, 185, 210, 250, 250, 250, 250, 274, 275, 275, 275, 276, 276, 279, 338, 344, 344, 344, 344, 349], "frequencies_at_zone_boundary_cm-1": {"A": [-17, -17, -17, -17, 22, 22, 22, 22, 41, 41, 61, 61, 83, 83, 83, 83, 101, 101, 101, 101, 128, 128, 180, 180, 250, 250, 250, 250, 272, 272, 276, 276, 276, 276, 277, 277, 344, 344, 344, 344, 347, 347], "M": [57, 58, 66, 66, 75, 78, 86, 91, 95, 97, 99, 102, 103, 103, 108, 117, 138, 146, 153, 154, 173, 176, 213, 215, 234, 236, 236, 239, 268, 268, 283, 284, 299, 310, 312, 323, 332, 334, 351, 351, 358, 358], "L": [57, 57, 66, 66, 77, 77, 88, 88, 97, 97, 99, 99, 103, 103, 112, 112, 142, 142, 153, 153, 175, 175, 214, 214, 235, 235, 238, 238, 268, 268, 283, 283, 303, 303, 319, 319, 333, 333, 351, 351, 358, 358]}, "dispersion_cm-1": {"(ζ, 0, 0)": {"ζ = 0": [-19, -19, -17, -17, 0, 0, 0, 33, 33, 46, 54, 78, 78, 82, 88, 88, 99, 99, 102, 102, 103, 146, 172, 185, 210, 250, 250, 250, 250, 274, 275, 275, 275, 276, 276, 279, 338, 344, 344, 344, 344, 349], "ζ = 1/4*": [47, 48, 48, 54, 62, 70, 71, 77, 85, 88, 94, 95, 99, 105, 111, 114, 115, 126, 131, 139, 141, 146, 173, 177, 222, 255, 255, 258, 265, 266, 273, 273, 286, 287, 297, 299, 325, 334, 348, 348, 350, 351], "ζ = 1/2": [57, 58, 66, 66, 75, 78, 86, 91, 95, 97, 99, 102, 103, 103, 108, 117, 138, 146, 153, 154, 173, 176, 213, 215, 234, 236, 236, 239, 268, 268, 283, 284, 299, 310, 312, 323, 332, 334, 351, 351, 358, 358]}, "(ζ, ζ, 0)": {"ζ = 0": [-19, -19, -17, -17, 0, 0, 0, 33, 33, 46, 54, 78, 78, 82, 88, 88, 99, 99, 102, 102, 103, 146, 172, 185, 210, 250, 250, 250, 250, 274, 275, 275, 275, 276, 276, 279, 338, 344, 344, 344, 344, 349], "ζ = 1/3*": [56, 56, 74, 76, 97, 97, 103, 103, 111, 111, 116, 119, 122, 122, 128, 130, 144, 144, 151, 151, 155, 155, 211, 211, 230, 230, 236, 236, 295, 295, 303, 303, 303, 305, 306, 306, 315, 315, 335, 335, 373, 373], "ζ = 1/2": [57, 58, 66, 66, 75, 78, 86, 91, 95, 97, 99, 102, 103, 103, 108, 117, 138, 146, 153, 154, 173, 176, 213, 215, 234, 236, 236, 239, 268, 268, 283, 284, 299, 310, 312, 323, 332, 334, 351, 351, 358, 358]}, "(0, 0, ζ)": {"ζ = 0": [-19, -19, -17, -17, 0, 0, 0, 33, 33, 46, 54, 78, 78, 82, 88, 88, 99, 99, 102, 102, 103, 146, 172, 185, 210, 250, 250, 250, 250, 274, 275, 275, 275, 276, 276, 279, 338, 344, 344, 344, 344, 349], "ζ = 1/4*": [-18, -18, -17, -17, 11, 11, 23, 30, 30, 52, 54, 70, 80, 80, 86, 86, 99, 99, 102, 102, 115, 140, 175, 184, 235, 250, 250, 250, 250, 272, 275, 275, 276, 276, 276, 283, 341, 344, 344, 344, 344, 351], "ζ = 1/2": [-17, -17, -17, -17, 22, 22, 22, 22, 41, 41, 61, 61, 83, 83, 83, 83, 101, 101, 101, 101, 128, 128, 180, 180, 250, 250, 250, 250, 272, 272, 276, 276, 276, 276, 277, 277, 344, 344, 344, 344, 347, 347]}}, "density_of_states": {"bin_width_cm-1": 20, "percent_of_modes": [0, 1, 7, 7, 12, 12, 4, 7, 3, 1, 2, 5, 4, 7, 6, 6, 5, 7, 2], "percent_imaginary": 0.1}, "mean_frequency_cm-1": null, "zero_point_energy_meV_per_atom": null, "vibrational_entropy_J_per_K_mol_atoms": null, "isochoric_heat_capacity_J_per_K_mol_atoms": null}, "ground_state": {"method": "r²SCAN", "program": "our DFT code", "energy_above_hull_meV_per_atom": 0, "magnetic_order_without_4f_moments": "none"}, "notes_on_the_results": {"notes": ["With so small a gap the electrons are smeared by 0.15 eV, as a metal's are, which can put some of them across it.", "The band gap in r²SCAN is too small for Born charges, so the LO–TO splitting is left out near Γ, and the top of each band of modes may be too low. So may the highest frequency, and any gap between the bands may be too wide or not be real.", "There are imaginary modes at 2 of the 4 wavevectors that were calculated. The lowest calculated mode is 19i cm⁻¹ at Γ. It has 62% of its kinetic energy on Zn and 31% on P, and moves the atoms mostly perpendicular to c. So the crystal would probably distort at 0 K, unless zero-point motion prevents it. Heat can make such a structure stable, which harmonic phonons can't show.", "The sums over the modes don't count as values, since they need every mode to be real. With every imaginary mode, which is 0.1% of all, taken as a real one of the same size, the sums over the zone give a mean frequency of 189 cm⁻¹, a zero-point energy of 35.2 meV per atom, and at 298 K an entropy of 32.6 and a heat capacity of 22.9 J/(K·mol of atoms).", "The remaining notes are on the crystal's structure and ground state.", "In r²SCAN, a gap as narrow as this crystal's is often half the real one, or less."]}, "run_times": {"this_property": ["Our DFT code, r²SCAN single point (14 atoms, 200 k-points): 24 s on 4 vCPUs (AMD EPYC).", "Our DFT code, r²SCAN single point, 44 runs: from 20 s (14 atoms, 200 k-points) to 3.8 min (28 atoms, 384 k-points) on 16 vCPUs (AMD EPYC), summing to 50 min.", "phonopy, phonon spectrum and thermal properties from given force constants (14 atoms): 3 s on 4 vCPUs (AMD EPYC).", "phonopy, phonon density of states from given force constants (14 atoms): 2 s on 4 vCPUs (AMD EPYC).", "phonopy, phonon dispersion from given force constants (14 atoms): 2 s on 4 vCPUs (AMD EPYC).", "Together these used 13 vCPU-hours."]}}